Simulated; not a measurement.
{"material": "amorphous Ta₀.₈Si₀.₂O₁.₄₆N₀.₆₃ on Si", "family": "amorphous insulators on silicon, germanium and other cubic channels", "design": {"channel": "Si", "host": "Ta", "guest": "Si", "share": 0.2, "nitrogen": 0.3}, "what": "one periodic stack of amorphous Ta₀.₈Si₀.₂O₁.₄₆N₀.₆₃ and Si(001), with two interfaces", "formula": "Ta28N26O61Si95", "method": "A stack is periodic, with two abrupt interfaces on Si(001), and has no native oxide, interlayer, hydrogen or fixed charge. The insulator has just enough extra anions to take the electrons of the faces' cut bonds. The insulator was melted and quenched between the faces by the learned potential PET-MAD, with every mass set to 25 u, under restraints that keep the channel whole, its back bonds free of anions, the anions apart and the film unpolarised. Then r²SCAN relaxed it for up to about eight steps at one k-point, with the channel's inner planes held, and lined up the two sides by the potentials at their atoms. The insulator's edges are medians over 6 cells of the glass alone, which PET-MAD quenched and r²SCAN relaxed. They are from PBE0 with 1/ε∞ of exact exchange, in one snapshot of PET-MAD's zero-point and 300 K vibrations. The channel's edges are HSE06's at r²SCAN's lattice, with the valence edge raised as spin–orbit coupling raises r²SCAN's. The code is our DFT code, but for the channel's lattice and spin–orbit shift and the glass's ε∞, which are VASP's.", "check_against_measurements": {"summary": "This method failed its check, against internal photoemission from one group on 12 channels and photoemission from seven groups on silicon. Between channels, a change in the insulator's conduction edge over the channel's valence edge was 0.68 eV off (root mean square), where 0.5 was allowed and predicting no change gives 0.70. A change of insulator was 0.69 eV off for electrons, against 0.64, and 0.87 for holes, against 0.92. Without silica, both were about twice as far off as predicting no change. Against internal photoemission, the conduction edges of insulators other than silica lay 0.5 eV too low on silicon, on average, and 0.5 eV too high on germanium. Barriers for holes were 0.7 eV too high on average, and Al₂O₃'s and HfO₂'s on silicon 0.9 to 2.3 eV too high. Nine of the alloy channels weren't compared, SiGe among them. The channel's gap, which the barrier for electrons subtracts, is unchecked, as are the density, the permittivity and the bonds.", "properties": {}}, "caveats": ["The potential feels no long-range field, and it sets where the ions near the interface end up, and so the interface's dipole. Melting eight pairs again in r²SCAN moved their mean barriers by up to 0.7 eV, and the standard errors leave that out.", "A stack has a gap if r²SCAN gives it over 0.3 eV at its one k-point. The others are averaged in, and the mean is unsound if they are the majority.", "By our own rule, a cell is partly crystallised if its cations' strongest Bragg peak is over half a perfect crystal's. Glassy ones have 0.15 to 0.4 of it, and some lie between.", "The hybrid's gaps of these glasses can miss those of real films by about 2 eV either way. Silica's is 9.9 eV against a measured 8.9 (Afanas'ev and Stesmans, 2000)."], "against_photoemission": "This very pair wasn't compared. In the check's Ta₂O₅ on Si, the barrier for holes is 0.53 eV above one group's measured value. Nitrogen moves the valence edge, and this design may miss by another amount.", "this_stack": {"electron_barrier_ev": 0.087, "hole_barrier_ev": 2.922, "r2scan_gap_at_one_k_point_ev": 0.03}, "mean_of_all_stacks": {"electron_barrier_ev": 0.299, "hole_barrier_ev": 2.713, "percent_with_a_gap": 70.0}, "partly_crystallised": false, "strongest_bragg_peak_of_the_cations": 0.272, "mean_atom_of_the_channel_faces": {"bonds_to_insulator_anions": 2.062, "bonds_to_insulator_cations": 0.0, "bonds_along_the_face": 0.0, "share_with_under_four_bonds": 0.0}, "largest_force_left_ev_angstrom": 0.099, "quench_ps": 14.1, "structure_from_learned_potential": {"lattice_angstrom": [[10.88, 0.0, 0.0], [0.0, 10.88, 0.0], [0.0, 0.0, 30.46]], "sites_fractional": [["Si", 0.0162, 0.025, 0.4512], ["Si", 0.2152, 0.2192, 0.4433], ["Si", 0.0075, 0.5095, 0.4433], ["Si", 0.2223, 0.7332, 0.4513], ["Si", 0.5318, 0.027, 0.4449], ["Si", 0.7351, 0.2377, 0.4506], ["Si", 0.5165, 0.5156, 0.4452], ["Si", 0.714, 0.734, 0.452], ["Si", 0.119, 0.3699, 0.3995], ["Si", 0.3747, 0.1236, 0.4023], ["Si", 0.1185, 0.8778, 0.4052], ["Si", 0.3689, 0.6278, 0.4049], ["Si", 0.6249, 0.3709, 0.4026], ["Si", 0.8742, 0.1263, 0.4044], ["Si", 0.6257, 0.875, 0.4017], ["Si", 0.8664, 0.6325, 0.4048], ["Si", 0.9938, 0.2467, 0.3566], ["Si", 0.2497, 0.9956, 0.3587], ["Si", 0.9979, 0.7503, 0.359], ["Si", 0.2491, 0.4999, 0.3582], ["Si", 0.498, 0.2495, 0.3574], ["Si", 0.7522, 0.0004, 0.3581], ["Si", 0.4961, 0.7508, 0.3584], ["Si", 0.7501, 0.5003, 0.3586], ["Si", 0.125, 0.125, 0.3125], ["Si", 0.375, 0.375, 0.3125], ["Si", 0.125, 0.625, 0.3125], ["Si", 0.375, 0.875, 0.3125], ["Si", 0.625, 0.125, 0.3125], ["Si", 0.875, 0.375, 0.3125], ["Si", 0.625, 0.625, 0.3125], ["Si", 0.875, 0.875, 0.3125], ["Si", 0.0, 0.0, 0.2679], ["Si", 0.25, 0.25, 0.2679], ["Si", 0.0, 0.5, 0.2679], ["Si", 0.25, 0.75, 0.2679], ["Si", 0.5, 0.0, 0.2679], ["Si", 0.75, 0.25, 0.2679], ["Si", 0.5, 0.5, 0.2679], ["Si", 0.75, 0.75, 0.2679], ["Si", 0.125, 0.375, 0.2232], ["Si", 0.375, 0.125, 0.2232], ["Si", 0.125, 0.875, 0.2232], ["Si", 0.375, 0.625, 0.2232], ["Si", 0.625, 0.375, 0.2232], ["Si", 0.875, 0.125, 0.2232], ["Si", 0.625, 0.875, 0.2232], ["Si", 0.875, 0.625, 0.2232], ["Si", 0.0, 0.25, 0.1786], ["Si", 0.25, 0.0, 0.1786], ["Si", 0.0, 0.75, 0.1786], ["Si", 0.25, 0.5, 0.1786], ["Si", 0.5, 0.25, 0.1786], ["Si", 0.75, 0.0, 0.1786], ["Si", 0.5, 0.75, 0.1786], ["Si", 0.75, 0.5, 0.1786], ["Si", 0.125, 0.125, 0.1339], ["Si", 0.375, 0.375, 0.1339], ["Si", 0.125, 0.625, 0.1339], ["Si", 0.375, 0.875, 0.1339], ["Si", 0.625, 0.125, 0.1339], ["Si", 0.875, 0.375, 0.1339], ["Si", 0.625, 0.625, 0.1339], ["Si", 0.875, 0.875, 0.1339], ["Si", 0.9955, 0.0032, 0.0914], ["Si", 0.2554, 0.2449, 0.0881], ["Si", 0.0035, 0.4953, 0.0886], ["Si", 0.2467, 0.7497, 0.0874], ["Si", 0.5005, 0.9961, 0.0879], ["Si", 0.742, 0.2615, 0.0924], ["Si", 0.4977, 0.4988, 0.0879], ["Si", 0.7529, 0.7469, 0.0882], ["Si", 0.1292, 0.37, 0.0444], ["Si", 0.3738, 0.1135, 0.0407], ["Si", 0.1109, 0.8753, 0.0459], ["Si", 0.368, 0.6178, 0.0422], ["Si", 0.6212, 0.3705, 0.0424], ["Si", 0.8775, 0.147, 0.0533], ["Si", 0.6274, 0.8729, 0.0432], ["Si", 0.871, 0.609, 0.044], ["Si", 0.0115, 0.2374, 0.9997], ["Si", 0.2095, 0.0156, 0.9998], ["Si", 0.995, 0.738, 0.0028], ["Si", 0.2741, 0.4606, 0.9963], ["Si", 0.5034, 0.2394, 0.9968], ["Si", 0.7404, 0.0403, 0.0114], ["Si", 0.5134, 0.7236, 0.0], ["Si", 0.7241, 0.5116, 0.9955], ["Ta", 0.8669, 0.3952, 0.5383], ["N", 0.7282, 0.6903, 0.7667], ["O", 0.9639, 0.5739, 0.9169], ["O", 0.8899, 0.2395, 0.6605], ["Ta", 0.0845, 0.5793, 0.6295], ["O", 0.7391, 0.4673, 0.5786], ["O", 0.2438, 0.5373, 0.6648], ["O", 0.8999, 0.7909, 0.9646], ["O", 0.6336, 0.6974, 0.6703], ["O", 0.0107, 0.4131, 0.7356], ["O", 0.6184, 0.1158, 0.8497], ["Si", 0.9605, 0.8851, 0.5377], ["N", 0.5625, 0.9424, 0.7633], ["N", 0.2403, 0.4667, 0.9394], ["Ta", 0.5742, 0.8217, 0.9085], ["N", 0.557, 0.8395, 0.8424], ["Si", 0.8399, 0.34, 0.9247], ["N", 0.1214, 0.1235, 0.4674], ["Ta", 0.3616, 0.3789, 0.5268], ["N", 0.7846, 0.3018, 0.4984], ["O", 0.121, 0.6126, 0.4588], ["O", 0.9907, 0.5383, 0.58], ["O", 0.695, 0.696, 0.9081], ["Si", 0.8552, 0.9157, 0.9396], ["O", 0.4689, 0.2393, 0.7643], ["Ta", 0.1243, 0.6038, 0.9201], ["O", 0.2299, 0.4878, 0.5373], ["O", 0.8369, 0.8984, 0.5687], ["N", 0.9006, 0.7125, 0.8481], ["O", 0.3087, 0.9149, 0.8397], ["Ta", 0.4049, 0.4718, 0.641], ["O", 0.4955, 0.0948, 0.6109], ["Ta", 0.533, 0.7982, 0.6208], ["O", 0.6863, 0.713, 0.5902], ["O", 0.5496, 0.4637, 0.7564], ["Ta", 0.6478, 0.8248, 0.7168], ["O", 0.1025, 0.9072, 0.6557], ["O", 0.0538, 0.895, 0.8244], ["N", 0.0762, 0.9948, 0.7318], ["Ta", 0.1823, 0.3874, 0.7083], ["N", 0.7247, 0.7882, 0.5012], ["N", 0.0867, 0.9213, 0.5661], ["N", 0.0571, 0.4003, 0.6527], ["Ta", 0.5582, 0.3239, 0.7145], ["O", 0.7358, 0.3327, 0.7242], ["O", 0.2824, 0.3044, 0.4815], ["Ta", 0.3288, 0.2673, 0.797], ["N", 0.9536, 0.3057, 0.9574], ["O", 0.6708, 0.5439, 0.8399], ["N", 0.471, 0.9994, 0.9101], ["Ta", 0.3453, 0.3227, 0.9159], ["O", 0.1018, 0.1548, 0.6318], ["Si", 0.0049, 0.8207, 0.868], ["O", 0.3793, 0.3482, 0.9861], ["O", 0.6321, 0.1308, 0.4611], ["Ta", 0.6471, 0.9734, 0.8161], ["O", 0.5043, 0.2451, 0.9377], ["Ta", 0.5853, 0.5976, 0.7905], ["O", 0.4586, 0.2244, 0.5345], ["Ta", 0.1694, 0.9734, 0.7864], ["O", 0.8605, 0.018, 0.9779], ["O", 0.8575, 0.3996, 0.8746], ["O", 0.5895, 0.903, 0.5704], ["O", 0.2387, 0.9516, 0.9517], ["Ta", 0.4735, 0.0596, 0.5489], ["O", 0.955, 0.2844, 0.5767], ["Ta", 0.8831, 0.3831, 0.6956], ["O", 0.0124, 0.7434, 0.7536], ["O", 0.6225, 0.6145, 0.4542], ["N", 0.2685, 0.1771, 0.9037], ["N", 0.3632, 0.3732, 0.8511], ["Ta", 0.7985, 0.5639, 0.8868], ["O", 0.9776, 0.7373, 0.5266], ["Ta", 0.095, 0.6094, 0.5267], ["O", 0.1755, 0.6789, 0.5892], ["O", 0.6288, 0.1218, 0.9855], ["O", 0.1618, 0.5601, 0.8571], ["O", 0.4852, 0.6115, 0.6146], ["N", 0.4634, 0.7644, 0.95], ["O", 0.0035, 0.6859, 0.6662], ["O", 0.752, 0.2199, 0.9155], ["Ta", 0.307, 0.0045, 0.8975], ["O", 0.4879, 0.9788, 0.4932], ["Si", 0.7164, 0.8232, 0.5517], ["O", 0.5513, 0.1665, 0.6886], ["Si", 0.4844, 0.0566, 0.6615], ["N", 0.7061, 0.944, 0.9227], ["O", 0.4727, 0.4746, 0.4962], ["O", 0.505, 0.7244, 0.7467], ["Ta", 0.2925, 0.5199, 0.823], ["N", 0.2248, 0.1311, 0.8027], ["O", 0.3703, 0.3674, 0.6941], ["O", 0.9437, 0.9599, 0.4922], ["O", 0.3708, 0.3753, 0.5944], ["Si", 0.0058, 0.2671, 0.6256], ["Ta", 0.6779, 0.5528, 0.6273], ["O", 0.1755, 0.2223, 0.7101], ["O", 0.8118, 0.9336, 0.806], ["Ta", 0.8676, 0.7715, 0.7896], ["Ta", 0.4259, 0.8263, 0.7939], ["O", 0.1123, 0.6646, 0.9795], ["O", 0.8156, 0.5176, 0.665], ["N", 0.5748, 0.4293, 0.6591], ["N", 0.4115, 0.6485, 0.8157], ["N", 0.2327, 0.7536, 0.5073], ["O", 0.6211, 0.6195, 0.9957], ["N", 0.9773, 0.4829, 0.4983], ["O", 0.2897, 0.8746, 0.7574], ["N", 0.2474, 0.4174, 0.7718], ["O", 0.113, 0.1267, 0.9907], ["N", 0.7528, 0.4683, 0.9425], ["Ta", 0.6232, 0.1072, 0.9145], ["Ta", 0.1656, 0.0546, 0.6776], ["O", 0.3182, 0.0052, 0.5547], ["O", 0.338, 0.0458, 0.6758], ["O", 0.1223, 0.7689, 0.8952], ["O", 0.9438, 0.93, 0.8975], ["Ta", 0.9908, 0.8413, 0.7022], ["Ta", 0.2335, 0.8462, 0.5616], ["N", 0.8221, 0.8709, 0.7114], ["O", 0.3703, 0.8264, 0.61], ["N", 0.5558, 0.9179, 0.6687]]}, "structure_after_r2scan": {"lattice_angstrom": [[10.88, 0.0, 0.0], [0.0, 10.88, 0.0], [0.0, 0.0, 30.46]], "sites_fractional": [["Si", 0.0185, 0.02, 0.4491], ["Si", 0.221, 0.2198, 0.443], ["Si", 0.0136, 0.5104, 0.444], ["Si", 0.2272, 0.7315, 0.4508], ["Si", 0.5361, 0.0269, 0.4452], ["Si", 0.7404, 0.2377, 0.4506], ["Si", 0.5219, 0.5161, 0.4435], ["Si", 0.7192, 0.734, 0.4503], ["Si", 0.1219, 0.3705, 0.3998], ["Si", 0.3792, 0.1228, 0.4024], ["Si", 0.1234, 0.8743, 0.4043], ["Si", 0.372, 0.6277, 0.4043], ["Si", 0.6288, 0.3699, 0.4022], ["Si", 0.8758, 0.1259, 0.4038], ["Si", 0.6278, 0.8754, 0.4012], ["Si", 0.8705, 0.6301, 0.4047], ["Si", 0.9958, 0.2474, 0.3569], ["Si", 0.2513, 0.9968, 0.3588], ["Si", 0.9993, 0.7496, 0.3586], ["Si", 0.2499, 0.5006, 0.3579], ["Si", 0.4999, 0.2498, 0.3574], ["Si", 0.7529, 0.0014, 0.3577], ["Si", 0.4979, 0.7516, 0.3581], ["Si", 0.7517, 0.5006, 0.3584], ["Si", 0.125, 0.125, 0.3125], ["Si", 0.375, 0.375, 0.3125], ["Si", 0.125, 0.625, 0.3125], ["Si", 0.375, 0.875, 0.3125], ["Si", 0.625, 0.125, 0.3125], ["Si", 0.875, 0.375, 0.3125], ["Si", 0.625, 0.625, 0.3125], ["Si", 0.875, 0.875, 0.3125], ["Si", 0.0, 0.0, 0.2679], ["Si", 0.25, 0.25, 0.2679], ["Si", 0.0, 0.5, 0.2679], ["Si", 0.25, 0.75, 0.2679], ["Si", 0.5, 0.0, 0.2679], ["Si", 0.75, 0.25, 0.2679], ["Si", 0.5, 0.5, 0.2679], ["Si", 0.75, 0.75, 0.2679], ["Si", 0.125, 0.375, 0.2232], ["Si", 0.375, 0.125, 0.2232], ["Si", 0.125, 0.875, 0.2232], ["Si", 0.375, 0.625, 0.2232], ["Si", 0.625, 0.375, 0.2232], ["Si", 0.875, 0.125, 0.2232], ["Si", 0.625, 0.875, 0.2232], ["Si", 0.875, 0.625, 0.2232], ["Si", 0.0, 0.25, 0.1786], ["Si", 0.25, 0.0, 0.1786], ["Si", 0.0, 0.75, 0.1786], ["Si", 0.25, 0.5, 0.1786], ["Si", 0.5, 0.25, 0.1786], ["Si", 0.75, 0.0, 0.1786], ["Si", 0.5, 0.75, 0.1786], ["Si", 0.75, 0.5, 0.1786], ["Si", 0.125, 0.125, 0.1339], ["Si", 0.375, 0.375, 0.1339], ["Si", 0.125, 0.625, 0.1339], ["Si", 0.375, 0.875, 0.1339], ["Si", 0.625, 0.125, 0.1339], ["Si", 0.875, 0.375, 0.1339], ["Si", 0.625, 0.625, 0.1339], ["Si", 0.875, 0.875, 0.1339], ["Si", 0.9949, 0.0045, 0.0916], ["Si", 0.2557, 0.2468, 0.0884], ["Si", 0.0039, 0.4961, 0.0885], ["Si", 0.2469, 0.7498, 0.0873], ["Si", 0.5017, 0.9958, 0.0877], ["Si", 0.7434, 0.2614, 0.0921], ["Si", 0.4986, 0.4995, 0.0873], ["Si", 0.7525, 0.7482, 0.0879], ["Si", 0.131, 0.3718, 0.0438], ["Si", 0.3774, 0.1174, 0.0412], ["Si", 0.1131, 0.8795, 0.046], ["Si", 0.3705, 0.6216, 0.041], ["Si", 0.6265, 0.3739, 0.0412], ["Si", 0.8816, 0.1504, 0.0528], ["Si", 0.6285, 0.8736, 0.0417], ["Si", 0.8744, 0.614, 0.0435], ["Si", 0.0171, 0.2392, 0.9991], ["Si", 0.2149, 0.0206, 0.0014], ["Si", 0.9991, 0.7434, 0.0024], ["Si", 0.279, 0.4615, 0.9971], ["Si", 0.5092, 0.24, 0.9966], ["Si", 0.7441, 0.041, 0.012], ["Si", 0.5152, 0.7256, 0.9976], ["Si", 0.7296, 0.5182, 0.9953], ["Ta", 0.8786, 0.3917, 0.5388], ["N", 0.7499, 0.7033, 0.7657], ["O", 0.9837, 0.5809, 0.9143], ["O", 0.9167, 0.2374, 0.6598], ["Ta", 0.1053, 0.5794, 0.6312], ["O", 0.7565, 0.4714, 0.578], ["O", 0.2656, 0.5383, 0.6656], ["O", 0.9049, 0.7923, 0.9629], ["O", 0.6626, 0.7035, 0.6691], ["O", 0.0327, 0.4184, 0.7346], ["O", 0.6262, 0.1239, 0.8487], ["Si", 0.9697, 0.8834, 0.5365], ["N", 0.5817, 0.9486, 0.7625], ["N", 0.2479, 0.4714, 0.94], ["Ta", 0.584, 0.8272, 0.9074], ["N", 0.5742, 0.8461, 0.8413], ["Si", 0.85, 0.3476, 0.9247], ["N", 0.1239, 0.1204, 0.4626], ["Ta", 0.3713, 0.3763, 0.5264], ["N", 0.7947, 0.3015, 0.498], ["O", 0.1271, 0.6123, 0.4583], ["O", 0.0098, 0.5394, 0.5809], ["O", 0.7089, 0.7042, 0.9069], ["Si", 0.8632, 0.9199, 0.9389], ["O", 0.4959, 0.2505, 0.7648], ["Ta", 0.1428, 0.6144, 0.9205], ["O", 0.2414, 0.489, 0.5356], ["O", 0.8466, 0.896, 0.5673], ["N", 0.9198, 0.7256, 0.8482], ["O", 0.3266, 0.9199, 0.8385], ["Ta", 0.4242, 0.4689, 0.6415], ["O", 0.5111, 0.0964, 0.6103], ["Ta", 0.5488, 0.7984, 0.6204], ["O", 0.6957, 0.7123, 0.5879], ["O", 0.5827, 0.4713, 0.7532], ["Ta", 0.6705, 0.8305, 0.7164], ["O", 0.1135, 0.9203, 0.6535], ["O", 0.0708, 0.9108, 0.8258], ["N", 0.1005, 0.998, 0.731], ["Ta", 0.2081, 0.3923, 0.7118], ["N", 0.7325, 0.7922, 0.4989], ["N", 0.0973, 0.9206, 0.5637], ["N", 0.0768, 0.4026, 0.6513], ["Ta", 0.5834, 0.3234, 0.7142], ["O", 0.7597, 0.326, 0.723], ["O", 0.2849, 0.2978, 0.4834], ["Ta", 0.3507, 0.2765, 0.7961], ["N", 0.9646, 0.3062, 0.9553], ["O", 0.6964, 0.553, 0.8379], ["N", 0.4822, 0.0027, 0.9101], ["Ta", 0.3519, 0.3242, 0.916], ["O", 0.1307, 0.1604, 0.6276], ["Si", 0.0234, 0.8334, 0.869], ["O", 0.3823, 0.3489, 0.9857], ["O", 0.6373, 0.1305, 0.4605], ["Ta", 0.664, 0.9815, 0.8162], ["O", 0.5098, 0.2468, 0.9385], ["Ta", 0.6089, 0.6037, 0.7889], ["O", 0.47, 0.2219, 0.5331], ["Ta", 0.192, 0.9794, 0.787], ["O", 0.8627, 0.0186, 0.978], ["O", 0.8686, 0.4075, 0.8747], ["O", 0.601, 0.9035, 0.569], ["O", 0.2541, 0.9542, 0.9547], ["Ta", 0.4828, 0.0583, 0.5492], ["O", 0.9737, 0.2843, 0.576], ["Ta", 0.9075, 0.3812, 0.6951], ["O", 0.034, 0.7574, 0.7544], ["O", 0.6265, 0.6157, 0.4535], ["N", 0.2797, 0.1741, 0.9034], ["N", 0.383, 0.373, 0.8529], ["Ta", 0.8167, 0.5736, 0.887], ["O", 0.9864, 0.7356, 0.5255], ["Ta", 0.1048, 0.6084, 0.5279], ["O", 0.1907, 0.6804, 0.5886], ["O", 0.6339, 0.1216, 0.9846], ["O", 0.184, 0.5732, 0.8575], ["O", 0.5031, 0.6131, 0.6182], ["N", 0.4691, 0.7608, 0.9458], ["O", 0.0311, 0.6896, 0.668], ["O", 0.7558, 0.2315, 0.9152], ["Ta", 0.3157, 0.0024, 0.8992], ["O", 0.492, 0.9764, 0.493], ["Si", 0.7255, 0.8223, 0.55], ["O", 0.575, 0.1658, 0.6881], ["Si", 0.5049, 0.0579, 0.6613], ["N", 0.718, 0.9511, 0.9191], ["O", 0.479, 0.4697, 0.4936], ["O", 0.5292, 0.7301, 0.7452], ["Ta", 0.3153, 0.5242, 0.8249], ["N", 0.2448, 0.1386, 0.7988], ["O", 0.3967, 0.3663, 0.6938], ["O", 0.9494, 0.958, 0.491], ["O", 0.3873, 0.3789, 0.593], ["Si", 0.03, 0.2691, 0.6247], ["Ta", 0.6986, 0.5536, 0.6286], ["O", 0.1877, 0.225, 0.7081], ["O", 0.8301, 0.946, 0.8059], ["Ta", 0.8888, 0.7844, 0.7897], ["Ta", 0.4458, 0.8288, 0.7925], ["O", 0.1182, 0.6726, 0.9793], ["O", 0.8375, 0.5173, 0.6649], ["N", 0.5981, 0.4276, 0.6577], ["N", 0.4372, 0.6504, 0.8134], ["N", 0.2412, 0.7538, 0.5066], ["O", 0.6225, 0.6215, 0.9921], ["N", 0.9861, 0.4831, 0.4989], ["O", 0.3107, 0.8779, 0.7569], ["N", 0.267, 0.4309, 0.7719], ["O", 0.1171, 0.1277, 0.9887], ["N", 0.7682, 0.4782, 0.9424], ["Ta", 0.633, 0.1129, 0.9138], ["Ta", 0.1872, 0.0645, 0.6768], ["O", 0.3262, 0.009, 0.5556], ["O", 0.3592, 0.049, 0.6758], ["O", 0.1429, 0.7831, 0.8954], ["O", 0.959, 0.9389, 0.8991], ["Ta", 0.013, 0.8513, 0.7016], ["Ta", 0.2444, 0.8465, 0.5612], ["N", 0.8436, 0.8809, 0.7112], ["O", 0.3871, 0.8274, 0.6087], ["N", 0.5742, 0.9179, 0.6677]]}, "definitions": "The barrier for holes is the channel's valence edge less the insulator's, and that for electrons is the insulator's conduction edge less the channel's. By our own rule, the glass's valence edge passes over one filled level for every 20 anions, which in oxides usually puts it 0.2 to 0.7 eV under the highest, and with nitrogen can put it further. Its conduction edge passes over up to as many empty levels that are spread over fewer than ten atoms.", "run_times": ["r²SCAN and HSE06 on the channel's crystal in our DFT code (8 atoms): 26 s on 16 vCPUs (Intel Xeon).", "melt, quench and vibrations of the glass with PET-MAD, 6 runs (108 atoms): 2,252 to 3,412 s each on 4 vCPUs (AMD EPYC).", "r²SCAN relaxation of the glass in our DFT code, 6 runs (108 atoms): 176 to 829 s each on 16 vCPUs (AMD EPYC, Intel Xeon).", "levels of the glass in our DFT code, once with HSE06 and twice with dielectric-dependent PBE0, 6 runs (108 atoms): 204 to 554 s each on 16 vCPUs (AMD EPYC, Intel Xeon).", "melt and quench of the insulator on the channel with PET-MAD, 10 runs (210 atoms): 509 to 2,098 s each on 16 vCPUs (AMD EPYC, Intel Xeon).", "r²SCAN relaxation of the stack in our DFT code, 10 runs (210 atoms): 79 to 301 s each on 16 vCPUs (AMD EPYC, Intel Xeon)."]}